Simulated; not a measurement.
{"formula": "AgPtRhO4", "space_group": "Imma", "property": "lattice thermal conductivity", "of": {"temperature_K": 600}, "method": {"name": "the phonons' Boltzmann equation with three-phonon, four-phonon and isotope scattering, and wave-like tunnelling between branches, on forces from r²SCAN", "program": "The DFT code, phono3py 4.13 and FourPhonon 1.3, with our own scripts for the force constants", "known_error": "In our test of r²SCAN near 300 K on 44 crystals that are bonded in three dimensions, it lay typically 13% above single crystals' measured values and 50% above polycrystals', and one in ten was off by a factor of 2."}, "notes": ["The crystal is taken as perfectly ordered, and any mixing of its elements on one kind of site, as in a solid solution, would usually lower the conductivity, and greatly if their masses differ widely.", "The conductivity is a mean over directions, for the perfect lattice as it is at 0 K, whether or not that survives to this temperature.", "The force constants were fitted to the forces in 100 randomly displaced supercells, with Born charges found by perturbation theory with r²SCAN.", "The strongest bonds set the cubic forces' share, which says little of a loosely held atom.", "The carriers' medians are weighted by the heat that each mode carries, and that of the free path needn't be the product of the other two. These medians follow whichever modes still carry the heat, so more scattering can raise them.", "Branches are counted from the lowest at each wavevector.", "The phonons' mesh has 630 wavevectors, and a listed mode's share of the heat is that of all its equivalent wavevectors together. The modes nearest Γ also stand for the longer waves that the mesh misses, so their shares, and those of the lowest frequencies, depend on the mesh.", "Tunnelling between branches is in the conductivity, and is left out of the shares of the heat and of the medians.", "Wavevectors q are in the reciprocal axes of the conventional cell.", "The values leave out spin–orbit coupling.", "The remaining notes are on the crystal's structure and ground state.", "r²SCAN puts Cu's and Ag's filled d levels too high, so such a compound's gap is typically 0.8 to 1.5 eV too narrow, and can close."], "structure": {"cell": {"a": 6.247, "b": 6.327, "c": 8.885}, "sites": [["Ag", "4e", 0, 0.25, 0.6314], ["Pt", "4a", 0, 0, 0], ["Rh", "4c", 0.25, 0.25, 0.25], ["O", "8h", 0, 0.0425, 0.2275], ["O", "8i", 0.2063, 0.25, 0.02]], "relaxed_in": "r²SCAN", "starting_structure": "a calculated one from the Alexandria database"}, "values": {"conductivity_W_per_m_K": 3.3, "conductivity_by_axis_W_per_m_K": {"a": 3.5, "b": 3.4, "c": 3.0}, "isotopically_pure_conductivity_W_per_m_K": 3.3, "conductivity_in_100_nm_grains_W_per_m_K": 2.8, "conductivity_by_axis_within_one_100_nm_grain_W_per_m_K": {"a": 2.9, "b": 3.0, "c": 2.5}, "frequency_below_which_heat_is_carried_in_100_nm_grains_cm-1": {"50%": 144, "90%": 313}, "percent_of_heat_by_the_lowest_three_branches_in_100_nm_grains": 40, "lattice_thermal_diffusivity_mm2_per_s": 1.1, "isochoric_heat_capacity_MJ_per_m3_K": 3.05, "heat_carriers": {"median_free_path_nm": 5.5, "median_speed_km_per_s": 2.1, "median_lifetime_ps": 2.9, "percent_of_heat_capacity_that_carries_half_the_heat": 3.6}, "frequency_below_which_heat_is_carried_cm-1": {"50%": 118, "90%": 300}, "percent_of_heat_by_frequency_cm-1": {"0 to 50": 37, "50 to 100": 12, "100 to 150": 9, "150 to 200": 12, "200 to 250": 15, "250 to 300": 5, "300 to 350": 3, "350 to 400": 0, "400 to 450": 1, "450 to 500": 2, "over 500": 4}, "percent_of_heat_by_branch": {"1": 16, "2": 17, "3": 15, "4": 0, "5": 0, "6": 0, "7 to 42": 51}, "modes_that_carry_the_most_heat": [{"branch": 3, "at": "q = (1/9, 0, 0)", "equivalent_wavevectors": 2, "frequency_cm-1": 29, "speed_km_per_s": 4.7, "lifetime_ps": 40, "percent_of_heat": 3.3}, {"branch": 3, "at": "q = (0, 0, 1/5)", "equivalent_wavevectors": 2, "frequency_cm-1": 36, "speed_km_per_s": 4.7, "lifetime_ps": 23, "percent_of_heat": 2.6}, {"branch": 3, "at": "q = (1/9, 1/7, 0)", "equivalent_wavevectors": 4, "frequency_cm-1": 46, "speed_km_per_s": 4.7, "lifetime_ps": 12, "percent_of_heat": 2.1}, {"branch": 3, "at": "q = (0, 1/7, 0)", "equivalent_wavevectors": 2, "frequency_cm-1": 39, "speed_km_per_s": 4.9, "lifetime_ps": 14, "percent_of_heat": 1.8}, {"branch": 3, "at": "q = (1/9, 0, 1/5)", "equivalent_wavevectors": 4, "frequency_cm-1": 46, "speed_km_per_s": 4.4, "lifetime_ps": 8.9, "percent_of_heat": 1.4}, {"branch": 2, "at": "q = (1/9, 0, 0)", "equivalent_wavevectors": 2, "frequency_cm-1": 14, "speed_km_per_s": 2.3, "lifetime_ps": 66, "percent_of_heat": 1.3}, {"branch": 1, "at": "q = (1/9, 1/7, 1/5)", "equivalent_wavevectors": 8, "frequency_cm-1": 23, "speed_km_per_s": 2.1, "lifetime_ps": 18, "percent_of_heat": 1.2}, {"branch": 2, "at": "q = (0, 0, 1/5)", "equivalent_wavevectors": 2, "frequency_cm-1": 19, "speed_km_per_s": 2.5, "lifetime_ps": 34, "percent_of_heat": 1.1}], "heat_capacity_weighted_anharmonic_linewidth_percent_of_frequency": 2.6, "cubic_forces_at_classical_thermal_displacements_percent_of_harmonic": 19, "four_phonon_percent_of_heat_carrying_phonons_scattering": 12, "tunnelling_percent_of_conductivity": 13}, "ground_state": {"method": "r²SCAN", "program": "dft", "energy_above_hull_meV_per_atom": 41, "magnetic_order": "none"}, "notes_on_the_results": {"notes": ["The conductivity would be 14% higher without four-phonon scattering, and unchanged in the relaxation-time approximation.", "Our own correction for the longest sound waves, which phono3py's mesh samples poorly, gives 8% of the conductivity.", "The grains' walls are taken to scatter every phonon. The conductivity in grains includes 0.41 W/(m K) of tunnelling, which was calculated again with the walls' scattering added to the modes' widths. The values by axis within one grain include tunnelling.", "Tunnelling isn't calculated again for the mean values without four-phonon scattering and with one isotope of each element, but is held at 0.41 W/(m K).", "By the fitted force constants, the lowest optical mode at Γ is 84 cm⁻¹, moving the atoms mostly along a, with 99% of its kinetic energy on Ag; and the lowest mode of the waves that double the cell, at q = (1/2, 0, 1/2), is 48 cm⁻¹, with 42% of its kinetic energy on Pt, 38% on Ag and 11% on O. A mode can be low because its atoms are heavy, so these shares needn't show which atom is held most loosely.", "A separate calculation of its harmonic spectrum, by frozen waves, found no imaginary mode at its own wavevectors."]}, "run_times": {"this_property": ["Drawing of randomly displaced supercells: 2 s on 4 vCPUs (AMD EPYC).", "r²SCAN single point, 90 runs: from 7 s (56 atoms, 9 k-points) to 53 s (70 atoms, 9 k-points) on 16 vCPUs, summing to 27 min.", "r²SCAN single point, 14 runs (42 atoms, 12 k-points): 17 to 40 s each on 4 vCPUs, summing to 5.2 min.", "r²SCAN DFPT permittivity and Born charges with their ground state (14 atoms, 5×5×5 k-mesh, further k-points of its own for the field's response): 30 s on 16 vCPUs (Intel Xeon).", "phono3py and FourPhonon, phonon Boltzmann transport with three-phonon scattering and randomly sampled four-phonon processes, after a fit of force constants to given forces (14 atoms, 630 three-phonon q-points): 5.4 min on 16 vCPUs (AMD EPYC).", "Together these used 9.2 vCPU-hours."]}}